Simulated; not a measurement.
{"material": "amorphous Y₀.₈Zr₀.₂O₁.₆ on GaSb", "family": "amorphous insulators on silicon, germanium and other cubic channels", "design": {"channel": "GaSb", "host": "Y", "guest": "Zr", "share": 0.2, "nitrogen": 0}, "what": "one periodic stack of amorphous Y₀.₈Zr₀.₂O₁.₆ and GaSb(001), with two interfaces", "formula": "Ga48Y44Zr11O100Sb40", "method": "A stack is periodic, with two abrupt interfaces on GaSb(001), and has no native oxide, interlayer, hydrogen or fixed charge. Both of the channel's faces end in Ga. The insulator has just enough extra anions to take the electrons of the faces' cut bonds. The insulator was melted and quenched between the faces by the learned potential PET-MAD, with every mass set to 25 u, under restraints that keep the channel whole, its back bonds free of anions, the anions apart and the film unpolarised. Then r²SCAN relaxed it for up to about eight steps at one k-point, with the channel's inner planes held, and lined up the two sides by the potentials at their atoms. The insulator's edges are medians over 6 cells of the glass alone, which PET-MAD quenched and r²SCAN relaxed. They are from PBE0 with 1/ε∞ of exact exchange, in one snapshot of PET-MAD's zero-point and 300 K vibrations. The channel's edges are HSE06's at r²SCAN's lattice, with the valence edge raised as spin–orbit coupling raises r²SCAN's. The code is our DFT code, but for the channel's lattice and spin–orbit shift and the glass's ε∞, which are VASP's.", "check_against_measurements": {"summary": "This method failed its check, against internal photoemission from one group on 12 channels and photoemission from seven groups on silicon. Between channels, a change in the insulator's conduction edge over the channel's valence edge was 0.68 eV off (root mean square), where 0.5 was allowed and predicting no change gives 0.70. A change of insulator was 0.69 eV off for electrons, against 0.64, and 0.87 for holes, against 0.92. Without silica, both were about twice as far off as predicting no change. Against internal photoemission, the conduction edges of insulators other than silica lay 0.5 eV too low on silicon, on average, and 0.5 eV too high on germanium. Barriers for holes were 0.7 eV too high on average, and Al₂O₃'s and HfO₂'s on silicon 0.9 to 2.3 eV too high. Nine of the alloy channels weren't compared, SiGe among them. The channel's gap, which the barrier for electrons subtracts, is unchecked, as are the density, the permittivity and the bonds.", "properties": {}}, "caveats": ["The potential feels no long-range field, and it sets where the ions near the interface end up, and so the interface's dipole. Melting eight pairs again in r²SCAN moved their mean barriers by up to 0.7 eV, and the standard errors leave that out.", "A stack has a gap if r²SCAN gives it over 0.3 eV at its one k-point. The others are averaged in, and the mean is unsound if they are the majority.", "By our own rule, a cell is partly crystallised if its cations' strongest Bragg peak is over half a perfect crystal's. Glassy ones have 0.15 to 0.4 of it, and some lie between.", "The hybrid's gaps of these glasses can miss those of real films by about 2 eV either way. Silica's is 9.9 eV against a measured 8.9 (Afanas'ev and Stesmans, 2000)."], "this_stack": {"electron_barrier_ev": 2.032, "hole_barrier_ev": 3.056, "r2scan_gap_at_one_k_point_ev": 0.93}, "mean_of_all_stacks": {"electron_barrier_ev": 1.98, "hole_barrier_ev": 3.11, "percent_with_a_gap": 100.0}, "partly_crystallised": false, "strongest_bragg_peak_of_the_cations": 0.233, "mean_atom_of_the_channel_faces": {"bonds_to_insulator_anions": 2.0, "bonds_to_insulator_cations": 0.0, "bonds_along_the_face": 0.0, "share_with_under_four_bonds": 0.0}, "largest_force_left_ev_angstrom": 0.08, "quench_ps": 13.8, "structure_from_learned_potential": {"lattice_angstrom": [[12.272, 0.0, 0.0], [0.0, 12.272, 0.0], [0.0, 0.0, 33.069]], "sites_fractional": [["Ga", 0.0018, 0.0285, 0.4751], ["Ga", 0.3216, 0.325, 0.4649], ["Ga", 0.9577, 0.471, 0.4709], ["Ga", 0.2704, 0.7897, 0.4759], ["Ga", 0.4678, 0.9862, 0.4704], ["Ga", 0.755, 0.2677, 0.4614], ["Ga", 0.5155, 0.5245, 0.4588], ["Ga", 0.7271, 0.7095, 0.466], ["Sb", 0.1297, 0.385, 0.4252], ["Sb", 0.3777, 0.1377, 0.4218], ["Sb", 0.1308, 0.8951, 0.4248], ["Sb", 0.3686, 0.6442, 0.4213], ["Sb", 0.626, 0.3822, 0.4146], ["Sb", 0.8742, 0.1254, 0.4194], ["Sb", 0.6219, 0.874, 0.4251], ["Sb", 0.8761, 0.6193, 0.4178], ["Ga", 0.0074, 0.2526, 0.3746], ["Ga", 0.2529, 0.0078, 0.3729], ["Ga", 0.0074, 0.7577, 0.3743], ["Ga", 0.2495, 0.5071, 0.3743], ["Ga", 0.5025, 0.2495, 0.3711], ["Ga", 0.7475, 0.9963, 0.3741], ["Ga", 0.5016, 0.7548, 0.3733], ["Ga", 0.7534, 0.5019, 0.3691], ["Sb", 0.125, 0.125, 0.3247], ["Sb", 0.375, 0.375, 0.3247], ["Sb", 0.125, 0.625, 0.3247], ["Sb", 0.375, 0.875, 0.3247], ["Sb", 0.625, 0.125, 0.3247], ["Sb", 0.875, 0.375, 0.3247], ["Sb", 0.625, 0.625, 0.3247], ["Sb", 0.875, 0.875, 0.3247], ["Ga", 0.0, 0.0, 0.2783], ["Ga", 0.25, 0.25, 0.2783], ["Ga", 0.0, 0.5, 0.2783], ["Ga", 0.25, 0.75, 0.2783], ["Ga", 0.5, 0.0, 0.2783], ["Ga", 0.75, 0.25, 0.2783], ["Ga", 0.5, 0.5, 0.2783], ["Ga", 0.75, 0.75, 0.2783], ["Sb", 0.125, 0.375, 0.2319], ["Sb", 0.375, 0.125, 0.2319], ["Sb", 0.125, 0.875, 0.2319], ["Sb", 0.375, 0.625, 0.2319], ["Sb", 0.625, 0.375, 0.2319], ["Sb", 0.875, 0.125, 0.2319], ["Sb", 0.625, 0.875, 0.2319], ["Sb", 0.875, 0.625, 0.2319], ["Ga", 0.0, 0.25, 0.1856], ["Ga", 0.25, 0.0, 0.1856], ["Ga", 0.0, 0.75, 0.1856], ["Ga", 0.25, 0.5, 0.1856], ["Ga", 0.5, 0.25, 0.1856], ["Ga", 0.75, 0.0, 0.1856], ["Ga", 0.5, 0.75, 0.1856], ["Ga", 0.75, 0.5, 0.1856], ["Sb", 0.125, 0.125, 0.1392], ["Sb", 0.375, 0.375, 0.1392], ["Sb", 0.125, 0.625, 0.1392], ["Sb", 0.375, 0.875, 0.1392], ["Sb", 0.625, 0.125, 0.1392], ["Sb", 0.875, 0.375, 0.1392], ["Sb", 0.625, 0.625, 0.1392], ["Sb", 0.875, 0.875, 0.1392], ["Ga", 0.9963, 0.0, 0.0891], ["Ga", 0.2539, 0.2478, 0.0935], ["Ga", 0.9995, 0.4958, 0.0923], ["Ga", 0.2509, 0.7508, 0.0912], ["Ga", 0.5006, 0.9966, 0.0921], ["Ga", 0.7496, 0.2536, 0.089], ["Ga", 0.4991, 0.4951, 0.0904], ["Ga", 0.7541, 0.7478, 0.0938], ["Sb", 0.1302, 0.3689, 0.0473], ["Sb", 0.3759, 0.1239, 0.0449], ["Sb", 0.128, 0.8717, 0.0403], ["Sb", 0.3738, 0.6228, 0.0451], ["Sb", 0.6154, 0.3723, 0.0374], ["Sb", 0.8755, 0.13, 0.0407], ["Sb", 0.6294, 0.869, 0.0474], ["Sb", 0.8724, 0.6229, 0.0454], ["Ga", 0.0329, 0.2319, 0.9954], ["Ga", 0.2308, 0.0284, 0.9962], ["Ga", 0.0305, 0.7142, 0.9968], ["Ga", 0.2394, 0.5037, 0.9988], ["Ga", 0.5159, 0.2108, 0.99], ["Ga", 0.7311, 0.0086, 0.9997], ["Ga", 0.5075, 0.7434, 0.0004], ["Ga", 0.7024, 0.545, 0.9969], ["O", 0.0344, 0.704, 0.5786], ["O", 0.0778, 0.6169, 0.7256], ["O", 0.6332, 0.7083, 0.6066], ["O", 0.9257, 0.6174, 0.6426], ["Y", 0.5755, 0.1675, 0.6859], ["Y", 0.9664, 0.499, 0.9569], ["O", 0.0229, 0.1434, 0.5143], ["O", 0.6375, 0.7649, 0.6876], ["O", 0.8423, 0.7039, 0.8775], ["O", 0.5961, 0.3794, 0.9244], ["O", 0.3542, 0.1045, 0.7743], ["O", 0.1545, 0.2156, 0.8863], ["Y", 0.5452, 0.2426, 0.8836], ["O", 0.3808, 0.8782, 0.4988], ["O", 0.7469, 0.2586, 0.885], ["O", 0.0588, 0.9241, 0.6231], ["O", 0.0038, 0.4566, 0.8144], ["O", 0.9965, 0.3493, 0.5652], ["Y", 0.1452, 0.4142, 0.7691], ["O", 0.7814, 0.5141, 0.5873], ["O", 0.9869, 0.395, 0.7357], ["Y", 0.1527, 0.8368, 0.8406], ["O", 0.5425, 0.512, 0.5745], ["O", 0.2743, 0.5467, 0.7652], ["Y", 0.0129, 0.7713, 0.7554], ["O", 0.1875, 0.7404, 0.5184], ["Y", 0.6532, 0.3909, 0.6074], ["O", 0.002, 0.3275, 0.9554], ["O", 0.0911, 0.4687, 0.6324], ["O", 0.6051, 0.0849, 0.9794], ["Y", 0.7683, 0.0672, 0.9037], ["Y", 0.3237, 0.9222, 0.7598], ["O", 0.9323, 0.2166, 0.8188], ["O", 0.3899, 0.4358, 0.8798], ["Y", 0.0661, 0.012, 0.6837], ["O", 0.0284, 0.8379, 0.6953], ["Y", 0.2273, 0.6952, 0.5835], ["Zr", 0.6637, 0.4222, 0.7126], ["O", 0.3222, 0.3237, 0.7706], ["O", 0.7065, 0.618, 0.7856], ["O", 0.7685, 0.3374, 0.7561], ["O", 0.7695, 0.4477, 0.8365], ["Zr", 0.2459, 0.4428, 0.6408], ["O", 0.8033, 0.7211, 0.5148], ["Y", 0.858, 0.4973, 0.7764], ["O", 0.1792, 0.1138, 0.5771], ["Y", 0.4708, 0.5192, 0.9271], ["Y", 0.9216, 0.8492, 0.9071], ["O", 0.7866, 0.0427, 0.8153], ["O", 0.3514, 0.5568, 0.6739], ["O", 0.425, 0.8337, 0.9687], ["Y", 0.0202, 0.3298, 0.8615], ["Y", 0.996, 0.7361, 0.5163], ["O", 0.9459, 0.0452, 0.8885], ["Y", 0.7884, 0.7682, 0.8141], ["O", 0.8353, 0.8123, 0.6368], ["O", 0.2461, 0.3711, 0.6953], ["O", 0.6991, 0.293, 0.6667], ["O", 0.1716, 0.7074, 0.6468], ["Zr", 0.4419, 0.9145, 0.5613], ["Y", 0.1418, 0.2605, 0.548], ["O", 0.989, 0.5532, 0.5159], ["O", 0.3185, 0.4411, 0.9579], ["O", 0.9251, 0.1483, 0.6833], ["Y", 0.3931, 0.451, 0.7301], ["Y", 0.9855, 0.6018, 0.8546], ["O", 0.1229, 0.2276, 0.7632], ["Zr", 0.6044, 0.5412, 0.8234], ["Zr", 0.7765, 0.98, 0.7565], ["O", 0.1898, 0.3795, 0.8373], ["O", 0.7501, 0.9, 0.8757], ["O", 0.4956, 0.0473, 0.52], ["Y", 0.2923, 0.538, 0.8384], ["O", 0.7556, 0.2552, 0.5889], ["O", 0.8001, 0.9555, 0.954], ["O", 0.9451, 0.0412, 0.7604], ["O", 0.8038, 0.5236, 0.7075], ["O", 0.1197, 0.1183, 0.9748], ["O", 0.6308, 0.5585, 0.886], ["Y", 0.0369, 0.0128, 0.5685], ["O", 0.8629, 0.3588, 0.4861], ["Zr", 0.814, 0.1662, 0.6377], ["Y", 0.7416, 0.2611, 0.8165], ["O", 0.4371, 0.2034, 0.9409], ["O", 0.9884, 0.9191, 0.5139], ["Y", 0.2742, 0.7951, 0.9303], ["Y", 0.7513, 0.6418, 0.6563], ["O", 0.9045, 0.1084, 0.5917], ["Y", 0.2646, 0.1838, 0.7196], ["Y", 0.6828, 0.6252, 0.5513], ["Y", 0.9637, 0.5192, 0.5821], ["O", 0.3839, 0.665, 0.9018], ["O", 0.9258, 0.6572, 0.7968], ["O", 0.6161, 0.7321, 0.8429], ["O", 0.5337, 0.3083, 0.727], ["Y", 0.6022, 0.9704, 0.8357], ["O", 0.9541, 0.709, 0.9496], ["O", 0.3171, 0.5355, 0.5919], ["O", 0.6174, 0.6104, 0.4871], ["O", 0.4509, 0.8799, 0.8091], ["O", 0.4512, 0.616, 0.82], ["O", 0.285, 0.3011, 0.5174], ["O", 0.5902, 0.0712, 0.8949], ["Y", 0.5645, 0.7329, 0.7451], ["O", 0.6852, 0.0698, 0.6386], ["O", 0.5246, 0.2755, 0.5801], ["O", 0.3951, 0.7658, 0.5871], ["O", 0.6007, 0.6439, 0.9701], ["O", 0.5927, 0.9393, 0.5789], ["O", 0.1854, 0.8117, 0.7753], ["O", 0.6774, 0.0726, 0.7245], ["O", 0.7168, 0.193, 0.5086], ["Y", 0.4078, 0.3944, 0.5549], ["Y", 0.9918, 0.51, 0.6871], ["O", 0.3818, 0.2174, 0.8547], ["Y", 0.2995, 0.3068, 0.9081], ["O", 0.5985, 0.152, 0.8205], ["O", 0.5563, 0.5299, 0.7407], ["O", 0.1032, 0.8681, 0.9083], ["Y", 0.8755, 0.2406, 0.5398], ["O", 0.5299, 0.8616, 0.8949], ["O", 0.6596, 0.8787, 0.7802], ["O", 0.3076, 0.8538, 0.8718], ["Y", 0.9488, 0.2253, 0.7452], ["Zr", 0.296, 0.1472, 0.6217], ["Zr", 0.7395, 0.4284, 0.8992], ["O", 0.2819, 0.9887, 0.9442], ["O", 0.2088, 0.0082, 0.7209], ["O", 0.7863, 0.4965, 0.9539], ["O", 0.4007, 0.1608, 0.671], ["O", 0.9701, 0.8686, 0.8305], ["O", 0.8484, 0.8348, 0.7525], ["O", 0.1765, 0.1448, 0.6603], ["O", 0.1241, 0.5938, 0.9795], ["Y", 0.1236, 0.0515, 0.9094], ["Y", 0.6757, 0.8782, 0.634], ["O", 0.3734, 0.0149, 0.5981], ["O", 0.2814, 0.3126, 0.6025], ["O", 0.4307, 0.4236, 0.4873], ["Y", 0.6744, 0.7419, 0.9034], ["Y", 0.2463, 0.6806, 0.7109], ["Zr", 0.4472, 0.7669, 0.8533], ["Y", 0.6126, 0.1326, 0.5579], ["Zr", 0.9626, 0.0389, 0.8233], ["Y", 0.2313, 0.1894, 0.8195], ["O", 0.9365, 0.464, 0.8949], ["O", 0.3953, 0.7787, 0.7273], ["O", 0.1314, 0.0337, 0.8363], ["O", 0.1558, 0.6551, 0.8553], ["Y", 0.4768, 0.6204, 0.6223], ["O", 0.6148, 0.5061, 0.6585], ["Zr", 0.0049, 0.7734, 0.6399], ["Y", 0.472, 0.2414, 0.7894], ["Y", 0.4734, 0.995, 0.9372], ["O", 0.5724, 0.3731, 0.8227]]}, "structure_after_r2scan": {"lattice_angstrom": [[12.272, 0.0, 0.0], [0.0, 12.272, 0.0], [0.0, 0.0, 33.069]], "sites_fractional": [["Ga", 0.9946, 0.0268, 0.4732], ["Ga", 0.3314, 0.3208, 0.466], ["Ga", 0.9573, 0.473, 0.471], ["Ga", 0.2634, 0.7899, 0.4754], ["Ga", 0.4671, 0.9796, 0.4702], ["Ga", 0.752, 0.2689, 0.4639], ["Ga", 0.5134, 0.5293, 0.4594], ["Ga", 0.7247, 0.7099, 0.4659], ["Sb", 0.1315, 0.3818, 0.4278], ["Sb", 0.3818, 0.137, 0.4219], ["Sb", 0.1285, 0.8979, 0.424], ["Sb", 0.3654, 0.6454, 0.4214], ["Sb", 0.6242, 0.384, 0.4161], ["Sb", 0.8665, 0.1264, 0.4196], ["Sb", 0.6195, 0.8716, 0.4245], ["Sb", 0.8738, 0.619, 0.4174], ["Ga", 0.0064, 0.2514, 0.3757], ["Ga", 0.2538, 0.009, 0.3729], ["Ga", 0.0062, 0.7574, 0.3747], ["Ga", 0.2483, 0.5052, 0.375], ["Ga", 0.5044, 0.2506, 0.371], ["Ga", 0.7451, 0.9953, 0.3736], ["Ga", 0.4997, 0.7534, 0.3729], ["Ga", 0.752, 0.5004, 0.3693], ["Sb", 0.125, 0.125, 0.3247], ["Sb", 0.375, 0.375, 0.3247], ["Sb", 0.125, 0.625, 0.3247], ["Sb", 0.375, 0.875, 0.3247], ["Sb", 0.625, 0.125, 0.3247], ["Sb", 0.875, 0.375, 0.3247], ["Sb", 0.625, 0.625, 0.3247], ["Sb", 0.875, 0.875, 0.3247], ["Ga", 0.0, 0.0, 0.2783], ["Ga", 0.25, 0.25, 0.2783], ["Ga", 0.0, 0.5, 0.2783], ["Ga", 0.25, 0.75, 0.2783], ["Ga", 0.5, 0.0, 0.2783], ["Ga", 0.75, 0.25, 0.2783], ["Ga", 0.5, 0.5, 0.2783], ["Ga", 0.75, 0.75, 0.2783], ["Sb", 0.125, 0.375, 0.2319], ["Sb", 0.375, 0.125, 0.2319], ["Sb", 0.125, 0.875, 0.2319], ["Sb", 0.375, 0.625, 0.2319], ["Sb", 0.625, 0.375, 0.2319], ["Sb", 0.875, 0.125, 0.2319], ["Sb", 0.625, 0.875, 0.2319], ["Sb", 0.875, 0.625, 0.2319], ["Ga", 0.0, 0.25, 0.1856], ["Ga", 0.25, 0.0, 0.1856], ["Ga", 0.0, 0.75, 0.1856], ["Ga", 0.25, 0.5, 0.1856], ["Ga", 0.5, 0.25, 0.1856], ["Ga", 0.75, 0.0, 0.1856], ["Ga", 0.5, 0.75, 0.1856], ["Ga", 0.75, 0.5, 0.1856], ["Sb", 0.125, 0.125, 0.1392], ["Sb", 0.375, 0.375, 0.1392], ["Sb", 0.125, 0.625, 0.1392], ["Sb", 0.375, 0.875, 0.1392], ["Sb", 0.625, 0.125, 0.1392], ["Sb", 0.875, 0.375, 0.1392], ["Sb", 0.625, 0.625, 0.1392], ["Sb", 0.875, 0.875, 0.1392], ["Ga", 0.9967, 0.9993, 0.0888], ["Ga", 0.2559, 0.2463, 0.0929], ["Ga", 0.9989, 0.4949, 0.0914], ["Ga", 0.2502, 0.7514, 0.0904], ["Ga", 0.4994, 0.9967, 0.0915], ["Ga", 0.7496, 0.255, 0.0887], ["Ga", 0.4983, 0.4944, 0.0897], ["Ga", 0.7534, 0.7484, 0.0934], ["Sb", 0.1316, 0.3673, 0.0465], ["Sb", 0.376, 0.1219, 0.0428], ["Sb", 0.1259, 0.8703, 0.0387], ["Sb", 0.3714, 0.6211, 0.0439], ["Sb", 0.6146, 0.3721, 0.036], ["Sb", 0.8757, 0.1304, 0.0408], ["Sb", 0.6261, 0.8673, 0.0466], ["Sb", 0.8683, 0.6204, 0.0443], ["Ga", 0.0327, 0.2314, 0.9947], ["Ga", 0.229, 0.0273, 0.9939], ["Ga", 0.0263, 0.7098, 0.9961], ["Ga", 0.2367, 0.5025, 0.9964], ["Ga", 0.5167, 0.2094, 0.9879], ["Ga", 0.7318, 0.0066, 0.0006], ["Ga", 0.504, 0.7423, 0.9987], ["Ga", 0.6982, 0.5444, 0.9941], ["O", 0.0265, 0.7026, 0.5788], ["O", 0.077, 0.609, 0.7248], ["O", 0.6262, 0.7107, 0.6123], ["O", 0.9184, 0.6191, 0.6442], ["Y", 0.5696, 0.1558, 0.6788], ["Y", 0.9599, 0.4973, 0.9555], ["O", 0.0184, 0.1439, 0.5106], ["O", 0.6314, 0.7633, 0.6934], ["O", 0.8387, 0.7053, 0.8753], ["O", 0.5917, 0.3816, 0.9217], ["O", 0.348, 0.1019, 0.7735], ["O", 0.1503, 0.2143, 0.8836], ["Y", 0.5415, 0.2415, 0.8817], ["O", 0.3756, 0.8761, 0.4976], ["O", 0.7444, 0.2573, 0.8839], ["O", 0.0398, 0.928, 0.623], ["O", 0.0009, 0.4531, 0.8132], ["O", 0.0192, 0.36, 0.5549], ["Y", 0.1426, 0.4144, 0.7684], ["O", 0.7774, 0.5314, 0.5857], ["O", 0.985, 0.3932, 0.7349], ["Y", 0.1466, 0.8378, 0.839], ["O", 0.543, 0.5157, 0.5757], ["O", 0.2746, 0.544, 0.7642], ["Y", 0.0134, 0.7638, 0.7544], ["O", 0.1803, 0.7397, 0.5176], ["Y", 0.6618, 0.4, 0.6079], ["O", 0.9986, 0.3262, 0.9546], ["O", 0.0881, 0.4669, 0.631], ["O", 0.6115, 0.086, 0.9761], ["Y", 0.7637, 0.0696, 0.9075], ["Y", 0.3151, 0.9217, 0.7587], ["O", 0.9317, 0.2123, 0.8171], ["O", 0.3908, 0.4375, 0.8759], ["Y", 0.058, 0.0094, 0.6855], ["O", 0.0345, 0.8308, 0.6948], ["Y", 0.2219, 0.6882, 0.582], ["Zr", 0.6624, 0.4043, 0.7126], ["O", 0.3198, 0.3214, 0.7692], ["O", 0.7017, 0.6182, 0.7839], ["O", 0.7701, 0.3216, 0.7546], ["O", 0.7654, 0.4433, 0.8327], ["Zr", 0.2436, 0.4386, 0.6391], ["O", 0.7964, 0.7307, 0.5148], ["Y", 0.8542, 0.4925, 0.7748], ["O", 0.1622, 0.1216, 0.5761], ["Y", 0.4684, 0.5205, 0.9238], ["Y", 0.9168, 0.8504, 0.907], ["O", 0.7843, 0.0444, 0.8069], ["O", 0.3469, 0.5546, 0.6735], ["O", 0.422, 0.8331, 0.9669], ["Y", 0.0165, 0.328, 0.8601], ["Y", 0.9871, 0.7389, 0.517], ["O", 0.9397, 0.0439, 0.8863], ["Y", 0.7876, 0.7657, 0.8113], ["O", 0.8273, 0.8159, 0.6424], ["O", 0.2454, 0.3666, 0.6936], ["O", 0.6937, 0.2879, 0.6662], ["O", 0.1675, 0.7062, 0.6447], ["Zr", 0.4351, 0.9091, 0.5621], ["Y", 0.1463, 0.2538, 0.5365], ["O", 0.9792, 0.5595, 0.5153], ["O", 0.3133, 0.4449, 0.9537], ["O", 0.9197, 0.15, 0.682], ["Y", 0.3893, 0.4467, 0.729], ["Y", 0.9817, 0.5999, 0.8529], ["O", 0.1214, 0.228, 0.7621], ["Zr", 0.5981, 0.5269, 0.8161], ["Zr", 0.7778, 0.9708, 0.7482], ["O", 0.1896, 0.3821, 0.8377], ["O", 0.7508, 0.9065, 0.8759], ["O", 0.5057, 0.032, 0.52], ["Y", 0.2918, 0.5432, 0.8365], ["O", 0.8191, 0.3125, 0.5999], ["O", 0.8037, 0.9532, 0.9552], ["O", 0.9465, 0.0364, 0.7555], ["O", 0.7988, 0.5118, 0.7074], ["O", 0.1169, 0.1171, 0.9729], ["O", 0.6251, 0.5603, 0.8808], ["Y", 0.023, 0.0169, 0.5681], ["O", 0.8605, 0.3626, 0.4851], ["Zr", 0.8167, 0.18, 0.636], ["Y", 0.7403, 0.2494, 0.8156], ["O", 0.4369, 0.2032, 0.9393], ["O", 0.9825, 0.9208, 0.5131], ["Y", 0.2741, 0.8, 0.9267], ["Y", 0.7423, 0.6455, 0.6612], ["O", 0.8836, 0.1113, 0.5857], ["Y", 0.2623, 0.1816, 0.7179], ["Y", 0.6747, 0.6406, 0.5538], ["Y", 0.9583, 0.517, 0.5812], ["O", 0.378, 0.6648, 0.8966], ["O", 0.9219, 0.6516, 0.7947], ["O", 0.6168, 0.75, 0.8397], ["O", 0.5327, 0.285, 0.7243], ["Y", 0.6091, 0.9668, 0.8347], ["O", 0.9513, 0.7086, 0.9483], ["O", 0.3157, 0.5313, 0.5914], ["O", 0.6146, 0.6149, 0.4877], ["O", 0.4556, 0.8698, 0.8019], ["O", 0.4544, 0.6201, 0.8159], ["O", 0.3096, 0.2796, 0.5184], ["O", 0.5895, 0.0702, 0.893], ["Y", 0.551, 0.753, 0.7519], ["O", 0.6771, 0.096, 0.6252], ["O", 0.5456, 0.2779, 0.5795], ["O", 0.3877, 0.7597, 0.5859], ["O", 0.5974, 0.6443, 0.9671], ["O", 0.579, 0.9317, 0.5858], ["O", 0.1811, 0.8084, 0.7743], ["O", 0.6774, 0.0182, 0.702], ["O", 0.7208, 0.202, 0.5138], ["Y", 0.4162, 0.3893, 0.5564], ["Y", 0.9883, 0.5053, 0.6855], ["O", 0.3779, 0.2162, 0.8531], ["Y", 0.2945, 0.3109, 0.9037], ["O", 0.595, 0.1428, 0.8173], ["O", 0.5572, 0.4902, 0.7509], ["O", 0.1012, 0.8682, 0.9061], ["Y", 0.8823, 0.253, 0.5409], ["O", 0.5252, 0.8619, 0.8939], ["O", 0.6623, 0.8833, 0.7771], ["O", 0.3065, 0.8557, 0.8666], ["Y", 0.9468, 0.2243, 0.7446], ["Zr", 0.2827, 0.1444, 0.6201], ["Zr", 0.7327, 0.43, 0.8955], ["O", 0.2802, 0.9894, 0.9416], ["O", 0.2042, 0.0076, 0.7199], ["O", 0.7802, 0.4982, 0.9504], ["O", 0.3948, 0.1504, 0.6678], ["O", 0.9645, 0.8657, 0.8271], ["O", 0.8485, 0.8293, 0.7491], ["O", 0.167, 0.1429, 0.6602], ["O", 0.117, 0.5887, 0.9786], ["Y", 0.1169, 0.0527, 0.9074], ["Y", 0.6692, 0.8882, 0.6436], ["O", 0.3548, 0.0124, 0.5939], ["O", 0.292, 0.3097, 0.6033], ["O", 0.4289, 0.428, 0.488], ["Y", 0.6719, 0.7389, 0.9004], ["Y", 0.2418, 0.6805, 0.7083], ["Zr", 0.4472, 0.7684, 0.8508], ["Y", 0.6146, 0.12, 0.5594], ["Zr", 0.9549, 0.0351, 0.8204], ["Y", 0.2273, 0.1862, 0.8176], ["O", 0.9328, 0.463, 0.8931], ["O", 0.386, 0.7823, 0.7248], ["O", 0.1243, 0.0315, 0.8338], ["O", 0.15, 0.6557, 0.8516], ["Y", 0.4714, 0.6199, 0.6234], ["O", 0.6072, 0.5003, 0.6614], ["Zr", 0.9974, 0.7726, 0.6394], ["Y", 0.4695, 0.2362, 0.7876], ["Y", 0.4731, 0.9962, 0.9361], ["O", 0.5732, 0.3589, 0.824]]}, "definitions": "The barrier for holes is the channel's valence edge less the insulator's, and that for electrons is the insulator's conduction edge less the channel's. By our own rule, the glass's valence edge passes over one filled level for every 20 anions, which in oxides usually puts it 0.2 to 0.7 eV under the highest, and with nitrogen can put it further. Its conduction edge passes over up to as many empty levels that are spread over fewer than ten atoms.", "run_times": ["r²SCAN and HSE06 on the channel's crystal in our DFT code (8 atoms): 64 s on 16 vCPUs (AMD EPYC).", "melt, quench and vibrations of the glass with PET-MAD, 6 runs (104 atoms): 812 to 2,100 s each on 4 vCPUs (AMD EPYC, Intel Xeon).", "r²SCAN relaxation of the glass in our DFT code, 6 runs (104 atoms): 89 to 534 s each on 16 vCPUs (AMD EPYC).", "levels of the glass in our DFT code, once with HSE06 and twice with dielectric-dependent PBE0, 6 runs (104 atoms): 220 to 393 s each on 16 vCPUs (AMD EPYC).", "melt and quench of the insulator on the channel with PET-MAD, 10 runs (243 atoms): 557 to 1,540 s each on 16 vCPUs (AMD EPYC, Intel Xeon).", "r²SCAN relaxation of the stack in our DFT code, 10 runs (243 atoms): 307 to 1,612 s each on 16 vCPUs (AMD EPYC, Intel Xeon)."]}